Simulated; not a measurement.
{"formula": "ScPt2In", "space_group": "Fm-3m", "property": "plasma frequency and Fermi velocity", "method": {"name": "r²SCAN", "program": "The DFT code and BoltzTraP2 26.3.1", "known_error": "In our tests on 28 metals, its plasma frequencies missed the measured ones by 13% in the median and were mostly too high, most of all in the magnets Fe and FeSn, at 1.7 and 2.6 times the measured."}, "notes": ["BoltzTraP2 interpolated the bands from 104 irreducible k-points. The sums over the Fermi surface are at 300 K, without spin–orbit coupling. The plasma frequency is Drude's, unscreened. All electrons are taken to have one mean free path λ, which isn't calculated. Correlations that make electrons heavier are left out.", "The remaining notes are on the crystal's structure and ground state.", "A real form can lie above another if it is made at high pressure or temperature. DFT can also misrank two forms, as r²SCAN puts rutile above anatase, and hcp Co above bcc."], "structure": {"cell": {"a": 6.547}, "sites": [["Sc", "4a", 0, 0, 0], ["Pt", "8c", 0.25, 0.25, 0.25], ["In", "4b", 0.5, 0.5, 0.5]], "relaxed_in": "r²SCAN", "starting_structure": "a calculated one from the Materials Project"}, "values": {"plasma_frequency_eV": 6.53, "rms_fermi_velocity_1e5_m_per_s": 8.13, "resistivity_times_mean_free_path_1e-16_ohm_m2": 9.62}, "ground_state": {"method": "r²SCAN", "program": "dft", "energy_above_hull_meV_per_atom": 12, "magnetic_order": "none"}, "notes_on_the_results": {"notes": ["The remaining notes are on the crystal's structure and ground state.", "The crystal lies 12 meV per atom above another structure of this formula, one from our own calculations in space group Pmma."]}, "run_times": {"this_property": ["r²SCAN single point with band energies, 3 runs (4 atoms, 9×9×9 k-mesh): from 2 s (bands at 45 k-points) to 14 s (bands at 320 k-points) on 4 vCPUs (AMD EPYC), summing to 19 s.", "BoltzTraP2, band interpolation and Boltzmann transport, 2 runs (4 atoms, 4 bands): 5 s (45 irreducible k-points) and 5 s (104 irreducible k-points) on 4 vCPUs (AMD EPYC).", "Together these used 1.9 vCPU-minutes."]}}